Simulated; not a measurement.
{"formula": "La3Co2(CN)2N", "space_group": "I4/mmm", "property": "optical response and colour of a metal", "method": {"name": "r²SCAN", "program": "dft", "known_error": "In our tests on 21 metals, its reflectance near 633 nm missed the measured one by 4 percentage points in the median, but by 19 to 28 in copper, TiN and AuAl₂, and in an earlier test by 38 in VN."}, "notes": ["The spectrum is that of independent particles, without local fields or spin–orbit coupling. The free electrons' damping isn't calculated, but taken as 0.1 eV. The transitions between bands are smeared by 0.1 eV, and their lifetimes, which would smooth peaks and dips, are left out.", "A reflectance is a flat surface's at normal incidence, and the colour is that of its mirror reflection in daylight. They and ε are means over polarisations. The film is free-standing and has that mean ε, and the sunlight is AM1.5G. The sphere is far smaller than the wavelength, and a value for a range is a mean over photon energy.", "r²SCAN misplaces the f levels of La, so the transitions from or to them are unreliable.", "The lowest plasmon is taken as the first energy at which ε₁ rises through zero with an ε₂ under 2, or under 5 if that zero is sharp. The strongest peak of energy loss can lie far higher. Over 8 eV ε₁ often grazes zero, so the plasmon can be many eV wide, and another zero could have counted. Its energy hasn't been tested against measurement.", "The remaining notes are on the crystal's structure and ground state.", "r²SCAN puts the magnetic metals Cr, Fe and Co too low in energy beside many of their compounds, so this crystal's energy above the hull may be too high."], "structure": {"cell": {"a": 3.647, "c": 20.208}, "sites": [["La", "2a", 0, 0, 0], ["La", "4e", 0, 0, 0.3678], ["Co", "4d", 0, 0.5, 0.25], ["C", "4e", 0, 0, 0.1968], ["N", "2b", 0, 0, 0.5], ["N", "4e", 0, 0, 0.1277]], "relaxed_in": "r²SCAN", "starting_structure": "a calculated one from the Open Quantum Materials Database"}, "values": {"unscreened_plasma_energy_of_free_electrons_eV": 3.29, "least_unscreened_plasma_energy_over_polarisations_eV": 2.11, "polarisation_of_plasmon_and_onset": "across c", "lowest_plasmon_eV": 13.59, "interband_onset_eV": null, "reflectance_percent": {"450 nm": 37, "550 nm": 37, "633 nm": 37, "650 nm": 37}, "permittivity_at_633_nm": {"ε1": 9.0, "ε2": 10}, "interband_ε2": {"0.5 eV": 8.9, "0.75 eV": 8.5, "1 eV": 8.7, "1.25 eV": 8.7, "1.5 eV": 6.1, "2 eV": 11, "3 eV": 9.7, "5 eV": 5.9}, "colour_CIELAB": {"L*": 67, "a*": 1, "b*": 0, "C*": 1}, "sunlight_absorbed_by_an_opaque_piece_percent": 61, "daylight_through_a_10_nm_film_percent": 38, "width_of_hyperbolic_range_eV": 0.0, "absorption_of_a_small_sphere_in_water_um2_per_um3": {"400 to 700 nm": 14, "700 to 1350 nm": 7.7}, "mean_interband_ε2_from_800_to_2500_nm": 8.2}, "ground_state": {"method": "r²SCAN", "program": "dft", "energy_above_hull_meV_per_atom": 135, "magnetic_order": "none"}, "notes_on_the_results": {"notes": ["The free electrons' plasma energy is 3.29 eV (3.7 across c and 2.1 along c). The plasmon is given for light polarised across c, where the crystal conducts best. That polarisation's ε₁ first rises through zero at 0.89 eV, but with an ε₂ of 8.3 that is too damped to count as a plasmon. The lowest zero that is sharp, or has little loss, is the plasmon at 13.59 eV.", "Up to 8 eV, the mean ε₂ of the transitions between bands has local peaks of 11 at 2.1 eV and 7.5 at 6.1 eV. For light polarised across c, the ε₂ of the transitions between bands is already over 1 at 0.3 eV, the lowest energy that is looked at, so no onset is given. A clear window, in which it stays under 1 just above the plasmon, is looked for only where the plasmon lies under 5 eV.", "At 633 nm, depending on the polarisation, it reflects 34% across c and 43% along c, a contrast of 9 points.", "Between 0.5 and 5 eV, a small sphere of it in water absorbs with its most prominent peak at 0.83 eV, where its cross-section for each volume is 9.0 μm² per μm³ and ε is −2.5 + 8.1i for the polarisation that absorbs most. By 5 eV that cross-section has risen further, to 34. The sphere's plasmon needs ε₁ near −3.5 and a small ε₂.", "From 6.48 eV to 7.14 eV, ε₁ is negative for one polarisation and positive for another, and that is the widest of several such stretches. But to count as hyperbolic it has to be larger in size than ε₂ in both, and no such range is 0.05 eV wide. Within that stretch it comes nearest at 6.74 eV, where ε is 1.8 + 5.9i across c and −1.8 + 6.0i along c."]}, "run_times": {"this_property": ["r²SCAN single point with independent-particle optics (10 atoms, 576 k-points, 136 bands, k·p interpolation between the k-points): 91 s on 4 vCPUs (AMD EPYC)."]}}